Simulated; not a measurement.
{"formula": "NaF", "space_group": "Fm-3m", "property": "sound speeds, the Debye temperature, and rough estimates of the thermal conductivity", "method": {"name": "Christoffel's equation for sound, starting from the crystal as relaxed in LAK", "program": "VASP 6.6.1", "run_in": "LAK", "by_quantity": ["Debye temperature, longitudinal speed of sound, transverse speed of sound: LAK, from the elastic constants"], "in_general": "The elastic constants, from strained cells in the ground state's own method, give the speeds and the Debye temperature. Cahill's model gives the conductivity of a glass, and Slack's formula a rough one for the crystal, with no scattering calculated and the anharmonicity guessed from Poisson's ratio. In our test on 51 measured crystals, with r²SCAN's elastic constants, Slack's was typically off by a factor of 2.6, either way. The ground state's own program gives the stresses. Our own scripts fit the elastic constants to them, and apply the published formulas.", "as_run": ["VASP left the PAW compensation charge out of the functional (LNOAUGXC), except in each run's rough start in PBEsol.", "The strained cells have a finer grid for the orbitals than the relaxation had (PREC = Accurate)."]}, "values": {"longitudinal_sound_speed_of_a_polycrystal_in_km/s": 6.19, "shear_sound_speed_of_a_polycrystal_in_km/s": 3.61, "Debye_mean_of_the_sound_speeds_in_km/s": 3.97, "highest_sound_speed_in_any_direction_in_km/s": 6.83, "lowest_sound_speed_in_any_direction_in_km/s": 3.16, "acoustic_impedance_of_a_polycrystal_in_MRayl": 18.1, "Debye_temperature_from_the_elastic_constants_in_K": 517, "least_lattice_thermal_conductivity_at_300_K_by_Cahill's_model_in_W/(m_K)": 1.2, "lattice_thermal_conductivity_at_300_K_by_Slack's_formula_in_W/(m_K)": 21.1}, "structure": {"cell": {"a": 4.538}, "sites": [["Na", "4a", 0, 0, 0], ["F", "4b", 0.5, 0.5, 0.5]], "relaxed_in": "LAK", "starting_structure": "a measured one from the Crystallography Open Database"}, "notes_on_the_results": {"notes": ["Sound, from the elastic constants by VASP's LAK: in a polycrystal 6.19 km/s lengthwise and 3.61 in shear, from a bulk modulus of 61.0 GPa, a shear modulus of 38.2 GPa and a density of 2.92 g/cm³. Its acoustic impedance is 18.1 MRayl.", "The three waves' speeds in km/s are 6.83, 3.16 and 3.16 along a. Over all directions they range from 3.16 to 6.83.", "Debye temperature: 517 K, from a mean speed of 3.97 km/s, which is over the single crystal's directions and weights the slowest waves most.", "Cahill's model gives 1.20 W/(m K) at 300 K for the conductivity that its lattice would have as a glass, which is roughly the least that it could have.", "Slack's formula gives 21 W/(m K) at 300 K, for 2 atoms in the primitive cell and a Grüneisen parameter of 1.46, which is only guessed from Poisson's ratio, 0.24. No scattering of phonons was calculated.", "VASP left the PAW compensation charge out of the functional (LNOAUGXC), except in each run's rough start in PBEsol. The crystal was first relaxed again with that setting, which made its volume 2.0% larger. This calculation doesn't test the error that LNOAUGXC itself brings.", "The strained cells have a finer grid for the orbitals than the relaxation had (PREC = Accurate).", "Each strained cell's stress is from a further run on its relaxed atoms, which was restarted until that stress changed by under 0.004 GPa."]}, "run_times": {"this_calculation": ["VASP, LAK single point for the elastic constants, 4 runs (2 atoms): from 26 s (6×6×6 k-mesh, light settings) to 3.7 min (9×9×9 k-mesh, restarted until its stress was steady) on 4 vCPUs, summing to 7.0 min.", "The learned potential PET-OMat, finite-difference Hessian to precondition DFT's relaxation for the elastic constants, 3 runs (2 atoms): 1 to 15 s each on 4 vCPUs (AMD EPYC), summing to 17 s.", "VASP, LAK relaxation for the elastic constants (2 atoms, 6×6×6 k-mesh, 2 steps): 43 s on 4 vCPUs (Intel Xeon).", "VASP, LAK relaxation in a fixed cell for the elastic constants, 2 runs (2 atoms, 9×9×9 k-mesh, 1 step): 2.5 to 2.7 min each on 4 vCPUs (AMD EPYC).", "Together these used 53 vCPU-minutes."]}}